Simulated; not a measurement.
{"formula": "CuAuSe2S2", "space_group": "P2_1/m", "property": "refractive index and optical absorption", "method": {"name": "r²SCAN by independent particles, moved to HSE06's gap, without excitons, local fields, phonons or spin–orbit coupling", "program": "dft", "known_error": "In our tests on 54 crystals with direct gaps over 1.2 eV, it missed the refractive index measured below the gap by 3% on average, while Abbe numbers were about a quarter too high, and absorption near the edge was often only half the measured."}, "notes": ["Local fields, which are strong in a molecule or a molecular ion, would lower the index most along its bonds, and can halve the birefringence. If p, d or f levels of Au form a band edge, spin–orbit coupling mixes them, which can brighten a weak or forbidden transition, though not one that parity forbids.", "The onsets share the error of HSE06's gap. In our tests on 80 compounds of Cu or Ag, HSE06 missed the measured gap by 0.35 eV on average, and was usually too narrow.", "Coordinates of k are in the reciprocal axes of the conventional cell.", "The remaining notes are on the crystal's structure and ground state.", "r²SCAN puts Cu's and Ag's filled d levels too high, so such a compound's gap is typically 0.6 to 1.1 eV too narrow, and can close."], "values": {"refractive_index_at_long_wavelengths": 3.49, "electronic_permittivity": 12.2, "refractive_index_at_589_nm": 4.48, "refractive_index_at_589_nm_by_polarisation": {"at 47° from a": 3.49, "along b": 4.95, "at 41° from c": 4.92}, "birefringence_at_long_wavelengths": 0.466, "birefringence_at_589_nm": 1.463, "abbe_number": null, "onset_of_direct_absorption_at_1_per_μm_eV": 1.47, "onset_above_band_gap_eV": 0.58, "onset_of_direct_absorption_at_10_per_μm_eV": 1.67, "direct_absorption_at_589_nm_per_μm": 30, "efficiency_of_an_ideal_solar_cell_0.5_μm_thick_by_direct_absorption_percent": 16.2}, "structure": {"cell": {"a": 4.584, "b": 7.113, "c": 7.873, "beta": 95.37}, "sites": [["Cu", "2e", 0.4249, 0.25, 0.3393], ["Au", "2a", 0, 0, 0], ["Se", "2e", 0.5681, 0.25, 0.6413], ["Se", "2e", 0.649, 0.25, 0.0731], ["S", "4f", 0.1209, 0.5072, 0.3014]], "relaxed_in": "r²SCAN", "starting_structure": "a calculated one from the Open Quantum Materials Database"}, "ground_state": {"method": "r²SCAN", "program": "dft", "energy_above_hull_meV_per_atom": 49, "magnetic_order": "none"}, "notes_on_the_results": {"notes": ["Every transition is moved up by 0.55 eV, which makes the least direct gap 1.45 eV, as in HSE06. The band gap in HSE06 is 0.88 eV, and without phonons nothing is absorbed between the two.", "The transition across r²SCAN's least direct gap, at a point near k = (0.43, 0, 0.1), is weak: its Kane energy 2|p|²/m is 0.20 eV, as a mean over polarisations. The first transition at that point whose mean Kane energy is 1 eV or more lies 1.74 eV higher.", "The polarisations' onsets lie close together: their spread, from where one reaches 1 per μm to where all do, is 0.02 eV.", "Up to 8 eV, the mean ε₂, smoothed by 0.1 eV, has peaks of 18 at 2.3 eV, 11 at 3.3 eV and 8.1 at 5.3 eV.", "Light of 589 nm lies above the direct gap, so the index there is the real part of a complex one, which we haven't tested and which can change fast with the wavelength. The mean index doesn't rise from 656 nm to 486, where it is 4.24 and 2.90, so it has no Abbe number.", "Sunlight (AM1.5G) offers 52.1 mA/cm² above the band gap of 0.88 eV, of which a film 500 nm thick on a mirror, with no reflection at its front, absorbs 30.2 by direct transitions. With only the radiative loss of a perfect absorber with that gap, a film's efficiency would be 16.2%. With so indirect a gap a real film also absorbs with a phonon's help, as silicon does, and could be far more efficient."]}, "run_times": {"this_property": ["HSE06 single point with band energies (12 atoms, 72 k-points, bands at 7 k-points): 36 s on 16 vCPUs (AMD EPYC).", "HSE06 single point (12 atoms, 72 k-points): 32 s on 16 vCPUs (AMD EPYC).", "r²SCAN single point with independent-particle optics (12 atoms, 128 k-points, 131 bands, k·p interpolation between the k-points): 83 s on 4 vCPUs (AMD EPYC).", "r²SCAN single point with independent-particle optics (12 atoms, 128 k-points, 1 k-point for the optics, 18 empty bands): 40 s on 4 vCPUs (AMD EPYC).", "Together these used 26 vCPU-minutes."]}}